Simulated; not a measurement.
{"formula": "SnSeS", "space_group": "P3m1", "property": "point defect", "of": {"defect": "interstitial Se"}, "method": {"name": "r²SCAN+rVV10 supercell at one k-point, searched from several starting structures in PBEsol, corrected for its size, and set against HSE06's band edges", "program": "VASP 6.6.1, with our DFT code for the band edges and the permittivity, and pydefect 0.10.1 for the correction"}, "notes": ["Charges from +4 to −2 were calculated, in a supercell of 54 atoms whose images lie 11.2 Å apart. There, at one mean-value k-point, away from Γ, VASP relaxed 33 defect structures with PBEsol, and then, with r²SCAN+rVV10, the best at each charge that the defect held. A relaxation stops, often at its first step in the second functional, once it is predicted to gain under 4 meV more in the first or 8 meV in the second, and that gain is counted. One that runs out of steps may have up to 50 meV left. The size correction (after Kumagai and Oba) uses a static permittivity of 6.7 to 19.0 by axis.", "The remaining notes are on the crystal's structure and ground state.", "The gap in r²SCAN+rVV10 is typically 20 to 30% too narrow, by our tests.", "With spin–orbit coupling a gap in r²SCAN+rVV10 is usually too narrow, so it needn't be nearer the real one than the gap without."], "caution": "Some of these results are doubtful; see the notes after them.", "values": {"host_band_gap_eV": 1.62, "stable_charges": [4, 3, 2, 0], "further_charges_may_be_stable": true, "transition_levels": [{"charges": "+4/+3", "above_valence_band_eV": 0.23, "below_conduction_band_eV": 1.4}, {"charges": "+3/+2", "above_valence_band_eV": 0.57, "below_conduction_band_eV": 1.06}, {"charges": "+2/0", "above_valence_band_eV": 0.64, "below_conduction_band_eV": 0.98}], "formation_energy_with_fermi_level_at_valence_band_top_eV": {"+4": -1.0, "+3": -0.77, "+2": -0.2, "+1": 0.93, "0": 1.08}, "formation_energy_with_fermi_level_in_mid_gap_eV": 1.08, "growth_for_these_energies": {"favours_the_defect": "most", "chemical_potentials_from_elements_at_0_K_eV": {"Se": 0.0}, "in_equilibrium_with": ["the phases into which the crystal would decompose, in its place", "elemental Se"]}, "opposite_growth": {"chemical_potentials_from_elements_at_0_K_eV": {"Se": -0.37}, "in_equilibrium_with": ["the phases into which the crystal would decompose, in its place", "solid SnSe₂ from the Materials Project", "solid SnSe from the Materials Project"], "adds_to_formation_energy_eV": 0.37}, "unpaired_electrons": {"+4": 0, "+3": 1, "+2": 0, "0": 0}, "capture_of_a_carrier": {"charge_before": 3, "captures": "electron", "zero_phonon_line_eV": 1.06, "relaxation_energy_eV": 0.22, "mean_phonon_energy_meV": 19, "huang_rhys_factor": 11.3, "classical_barrier_to_nonradiative_capture_eV": 0.8, "emission_peak_if_radiative_eV": 0.84, "emission_width_at_300_K_eV": 0.26}}, "structure": {"cell": {"a": 3.744, "c": 6.097}, "sites": [["Sn", "1a", 0, 0, 0], ["Se", "1b", "1/3", "2/3", 0.2611], ["S", "1c", "2/3", "1/3", 0.7624]], "relaxed_in": "r²SCAN+rVV10", "starting_structure": "a calculated one from the Materials Project"}, "ground_state": {"method": "r²SCAN+rVV10", "program": "our DFT code", "energy_above_hull_meV_per_atom": 14, "magnetic_order": "none"}, "notes_on_the_results": {"notes": ["Aligned by the mean electrostatic potential, HSE06's valence-band top lies 0.24 eV below r²SCAN+rVV10's, and its conduction-band bottom 0.18 eV above r²SCAN+rVV10's, whose gap is 1.20 eV with the supercell's settings. These values leave out spin–orbit coupling, which narrows the ground state's gap by 0.12 eV. Unless it is said below, a deep level stays put while those edges move, so its depth changes by that edge's shift.", "The level (+2/0) takes more than one electron at once (negative U), and there the charge +1 lies 0.49 eV higher.", "At a charge of 0, it has 3 Sn at 2.61 to 2.85 Å and 1 S at 2.87 Å, and one S atom has moved 2.5 Å away from it. At a charge of +2, it has 1 S at 2.24 Å and 2 Se at 2.37 to 2.68 Å. At a charge of +3, with one unpaired electron and 45% of the atoms' spin on two Se, it has 1 S at 2.23 Å and 2 Se at 2.35 to 2.67 Å. At a charge of +4, it has 3 S at 2.54 to 2.58 Å and 3 Se at 2.58 to 2.64 Å.", "These energies put the crystal 14 meV per atom above its competing phases of other formulas, which is within the functional's error, so it is taken as level with them, which narrows the chemical potentials' range or fixes them.", "At a charge of +3 the defect can capture an electron from the conduction-band bottom, which frees 1.06 eV. The atoms then move, by 4.6 amu^½ Å in mass-weighted distance, and give 0.22 eV to phonons, so the emission peaks at 0.84 eV. By the forces that set off that motion, the phonons' mean energy is 19 meV, and so the Huang–Rhys factor is 11. That makes the band 0.15 eV wide at half its height in the cold, and 0.26 eV at 300 K. The two states' parabolas cross 0.80 eV up, which is the classical barrier to capture without light. Any error in HSE06's gap passes into these energies. Stiff modes rule the phonons' mean energy, so the Huang–Rhys factor is a lower bound. In our tests in GaN, this method's emission peaks were 0.15 to 0.9 eV too low.", "At a charge of +2 and 0 at least one starting structure didn't settle, or rearranged the whole cell, and is left out. That near the valence-band top, and at so high a charge, (+4/+3) may not lie in the gap at all, given the error of the correction for the cell's size. The search stops at a charge of +4, though the defect has more electrons to lose. So a level may be missing, and the formation energy too high where the Fermi level is low.", "These numbers aren't settled, and are only for information. With the Fermi level at the valence-band top, the formation energy came out at 7.02 eV at a charge of −2.", "With the Fermi level at the valence-band top, the formation energy is 5.31 eV at a charge of −1. By these runs that charge is never stable, and in a larger cell the defect may not keep it.", "With the Fermi level less than 0.26 eV above the valence-band top its energy is below zero, so it would form until it had pushed the Fermi level back.", "The size correction reaches 1.5 eV, so the energy at a charge of +4 is less sure. The level (+4/+3) lies inside r²SCAN's own valence band, and would leave the gap if it moved with that edge to HSE06's. Each charge's spin was chosen at a k-point that splits degenerate levels, and in PBEsol unless another came close there, so a higher one may be the true one. Only its likeliest places were calculated, so a lower one may have been missed. At a charge of 0 it has pushed one S so far that it may have taken that atom's site, and left that atom as the interstitial. The two may then cost less apart. Only the nearest neighbours are listed, so longer bonds may be left out.", "The remaining notes are on the crystal's structure and ground state.", "Another structure of this formula, one from OQMD in space group Pmn2_1, lies 9 meV per atom below the crystal."], "on_the_method": {"known_error": "This sort of defect wasn't checked systematically, but donors' levels deeper than 0.1 eV were 0.4 eV from measured ones on average, and anion vacancies' 0.6 eV; formation energies were 0.5 eV off for Schottky and Frenkel pairs, nearly all in halides, and a like calculation of neutral oxygen vacancies was 0.8 eV off."}}, "run_times": {"this_property": ["Our DFT code, r²SCAN single point, 2 runs (3 atoms): 6 s (144 k-points) and 11 s (600 k-points) on 4 vCPUs (AMD EPYC).", "Our DFT code, r²SCAN single point with band energies, 3 runs (3 atoms, 144 k-points): from 6 s (bands at 35 k-points) to 8 s (bands at 127 k-points) on 4 vCPUs (AMD EPYC), summing to 20 s.", "Our DFT code, HSE06 single point with band energies (3 atoms, 243 k-points, bands at 5 k-points): 41 s on 16 vCPUs (Intel Xeon).", "Our DFT code, r²SCAN single point with band energies (3 atoms, 288 k-points, bands at 4 k-points): 4 s on 4 vCPUs (Intel Xeon).", "Our DFT code, r²SCAN DFPT Γ-point phonons, permittivity and Born charges with their ground state (3 atoms, 243 k-points, further k-points of its own for the field's response): 44 s on 4 vCPUs (Intel Xeon).", "pydefect, finite-size charge corrections, 32 runs: 2 to 4 s each on 4 vCPUs, summing to 76 s.", "Its runs, timed or not, include those on the perfect crystal, and any on an element, but not those behind its hull of competing phases."]}}